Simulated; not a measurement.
{"formula": "Mg3MnTe4", "space_group": "P-4m2", "property": "lattice thermal conductivity", "of": {"temperature_K": 600}, "method": {"name": "the phonons' Boltzmann equation with three-phonon, four-phonon and isotope scattering but none by spins, and wave-like tunnelling between branches, on forces from r²SCAN+rVV10", "program": "The DFT code, phono3py 4.13 and FourPhonon 1.3, with our own scripts for the force constants", "known_error": "In our tests near 300 K, some in PBEsol, crystals that were too anharmonic for this method or had imaginary modes came out at 0.3 to 4 times the measured value."}, "notes": ["The crystal is taken as perfectly ordered, and any mixing of its elements on one kind of site, as in a solid solution, would usually lower the conductivity, and greatly if their masses differ widely.", "The forces are those of the antiferromagnetic state that was calculated, at 0 K. Heat that the spins carry is left out, and so is their scattering of phonons. That scattering would lower the lattice's part, above all where the spins are disordered. In our test at 300 K, MnF₂, MnO and MnTe, and NiO and Fe₂O₃ with a U, came out at 0.7 to 1.4 times their measured conductivities, but Cr₂O₃ at 3.4 times.", "An element's sites are numbered in the order in which the structure lists them.", "Wavevectors q are in the reciprocal axes of the conventional cell.", "The values leave out spin–orbit coupling.", "The remaining notes are on the crystal's structure and ground state.", "Without a U, the gap in r²SCAN+rVV10 of a compound with moments on an open d shell can be several times too narrow.", "With spin–orbit coupling a gap in r²SCAN+rVV10 is usually too narrow, so it needn't be nearer the real one than the gap without.", "r²SCAN+rVV10 can choose the wrong magnetic order, or give one to a crystal that really has none."], "caution": "Some of these results are doubtful; see the notes after them.", "values": {"conductivity_W_per_m_K": null}, "structure": {"cell": {"a": 4.525, "c": 12.804}, "sites": [["Mg", "1a", 0, 0, 0], ["Mg", "2f", 0.5, 0.5, 0.2535], ["Mn", "1d", 0, 0, 0.5], ["Te", "2g", 0, 0.5, 0.1268], ["Te", "2g", 0, 0.5, 0.6194]], "relaxed_in": "r²SCAN+rVV10", "starting_structure": "a calculated one from the Materials Project"}, "ground_state": {"method": "r²SCAN+rVV10", "program": "dft", "energy_above_hull_meV_per_atom": 10, "magnetic_order": "antiferromagnetic"}, "notes_on_the_results": {"notes": ["The conductivity isn't settled, since in displacements as large as thermal motion's at 600 K the cubic forces are 32.0% of the harmonic ones, and we trust force constants of the lattice at rest only up to 30%. Its phonons' widths are on average 3.0% of their frequencies. The fitted force constants give no imaginary phonon.", "The solution itself came to 4.29 W/(m K), as a mean over directions. That and the figures below may be far off, and count as no values. In our tests, crystals that were too anharmonic mostly came out at 0.4 to 0.9 times their measured conductivities, but CuI at 4 times. The force constants were fitted to the forces in 68 randomly displaced supercells, with Born charges found by perturbation theory with PBEsol+U, on the crystal as relaxed in that, with a U of 3.9 eV on Mn.", "By direction, the solution came to 4.26 W/(m K) in the plane of a and b, and 4.34 along c.", "The heat capacity is 1.25 MJ/(m³ K). In displacements as large as classical thermal motion's, the cubic forces are 32% of the harmonic ones. The strongest bonds set that figure, which says little of a loosely held atom. Over all the modes, most of which carry little heat, the phonons' widths are on average 3.0% of their frequencies, and would be 0.9% without four-phonon scattering. Four-phonon collisions make 34% of the scattering of those that carry the heat.", "Half of the heat is carried by phonons below 28 cm⁻¹, and nine tenths below 67, in a spectrum that reaches 290 and whose widest gap runs from 125 to 179. Half is carried by free paths of over 79 nm, in modes that hold 0.92% of the heat capacity. Half is carried by phonons that are faster than 1.9 km/s, and half by those that live longer than 41 ps. These medians follow whichever modes still carry the heat, so more scattering can raise them.", "By frequency, 28% of the heat is carried below 20 cm⁻¹, and from there, in steps of 10 cm⁻¹, the shares are 24, 14, 11, 8, 6, 3 and 2%, with 4% above 90. By branch, counted from the lowest at each wavevector, the first 6 carry 19, 22, 26, 7, 6 and 4%, and the other 18 together 17%.", "These are the 8 modes with the largest shares of the heat on this mesh of 1,445 wavevectors, each with its number of equivalent wavevectors, its frequency, speed and lifetime, and their joint share: branch 3 at q = (1/17, 0, 0), ×4, 16 cm⁻¹, 3.7 km/s, 240 ps, 5.7%; branch 3 at q = (1/17, 0, 1/5), ×8, 27 cm⁻¹, 3.9 km/s, 100 ps, 5.5%; branch 3 at q = (1/17, 1/17, 1/5), ×8, 30 cm⁻¹, 3.6 km/s, 65 ps, 2.5%; branch 2 at q = (1/17, 0, 1/5), ×8, 12 cm⁻¹, 1.8 km/s, 190 ps, 2.2%; branch 3 at q = (1/17, 1/17, 0), ×4, 21 cm⁻¹, 3.5 km/s, 110 ps, 2.1%; branch 3 at q = (0, 0, 1/5), ×2, 18 cm⁻¹, 3.5 km/s, 150 ps, 2.1%; branch 2 at q = (1/17, 0, 0), ×4, 10 cm⁻¹, 2.3 km/s, 220 ps, 2.0%; branch 2 at q = (2/17, 1/17, 1/5), ×16, 20 cm⁻¹, 2.2 km/s, 69 ps, 1.7%. The modes nearest Γ also stand for the longer waves that the mesh misses, so their shares, and those of the lowest frequencies, depend on the mesh. The four-phonon rates are sampled at random, so the lifetime and share of a mode that is scattered mostly that way can be far off.", "It would be 59% higher without four-phonon scattering, 1% higher with one isotope of each element, and the same by relaxation times. Tunnelling between modes gives 3% of it, or 0.12 W/(m K), which is left out of the shares of the heat above. Our own correction for the longest sound waves, which phono3py's mesh samples poorly, gives 12% of the conductivity. In grains of 100 nm, whose walls scatter every phonon, it is 2.38 W/(m K), or 55% as much. That includes 0.13 W/(m K) of tunnelling, which was calculated again with the walls' scattering added to the modes' widths. Of the heat in those grains, tunnelling aside, half is carried below 43 cm⁻¹ and nine tenths below 84, and the lowest three branches carry 47%. With tunnelling, the conductivity within such a grain is 2.47 W/(m K) along a, 2.47 along b and 2.20 along c.", "By the fitted force constants, the lowest optical mode at Γ is 42 cm⁻¹, moving the atoms mostly perpendicular to c, with 76% of its kinetic energy on Te (40% on Te1 and 36% on Te2) and 16% on Mn; and the lowest mode of the waves that double the cell, at Z, is 25 cm⁻¹, moving the atoms mostly perpendicular to c, with 78% of its kinetic energy on Te (64% on Te2 and 14% on Te1) and 13% on Mn. Under 40 cm⁻¹ the fit can be off by tens of cm⁻¹, and can hide a weak instability. A mode can be low because its atoms are heavy, so these shares needn't show which atom is held most loosely.", "A separate calculation of its harmonic spectrum, by frozen waves, found no imaginary mode at its own wavevectors."]}, "run_times": {"this_property": ["Drawing of randomly displaced supercells: 1 s on 4 vCPUs (AMD EPYC).", "r²SCAN+rVV10 single point, 72 runs (spin-polarised): from 24 s (80 atoms, 2 k-points) to 1.7 min (80 atoms, 4 k-points) on 16 vCPUs (AMD EPYC), summing to 51 min.", "PBEsol+U single point, 2 runs (16 atoms, spin-polarised): 18 s (25 k-points) and 28 s (64 k-points) on 4 vCPUs (AMD EPYC).", "PBEsol+U relaxation (16 atoms, 25 k-points, spin-polarised, 4 steps): 27 s on 4 vCPUs (AMD EPYC).", "PBEsol+U single point with band energies (16 atoms, 64 k-points, bands at 26 k-points, spin-polarised): 19 s on 16 vCPUs (AMD EPYC).", "PBEsol+U single point with band energies (16 atoms, 64 k-points, bands at 3 k-points, spin-polarised): 38 s on 4 vCPUs (AMD EPYC).", "PBEsol+U DFPT permittivity and Born charges with their ground state (16 atoms, 36 k-points, further k-points of its own for the field's response, spin-polarised): 58 s on 16 vCPUs (AMD EPYC).", "phono3py and FourPhonon, phonon Boltzmann transport with three-phonon scattering and randomly sampled four-phonon processes, after a fit of force constants to given forces (8 atoms, 1,445 three-phonon q-points): 4.0 min on 16 vCPUs (AMD EPYC).", "Together these used 15 vCPU-hours."]}}